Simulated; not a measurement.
{"material": "amorphous Si₀.₈In₀.₂O₁.₉ on Si", "family": "amorphous insulators on silicon, germanium and other cubic channels", "design": {"channel": "Si", "host": "Si", "guest": "In", "share": 0.2, "nitrogen": 0}, "what": "one periodic stack of amorphous Si₀.₈In₀.₂O₁.₉ and Si(001), with two interfaces", "formula": "In8O92Si120", "method": "A stack is periodic, with two abrupt interfaces on Si(001), and has no native oxide, interlayer, hydrogen or fixed charge. The insulator has just enough extra anions to take the electrons of the faces' cut bonds. The insulator was melted and quenched between the faces by the learned potential PET-MAD, with every mass set to 25 u, under restraints that keep the channel whole, its back bonds free of anions, the anions apart and the film unpolarised. Then r²SCAN relaxed it for up to about eight steps at one k-point, with the channel's inner planes held, and lined up the two sides by the potentials at their atoms. The insulator's edges are medians over 6 cells of the glass alone, which PET-MAD quenched and r²SCAN relaxed. They are from PBE0 with 1/ε∞ of exact exchange, in one snapshot of PET-MAD's zero-point and 300 K vibrations. The channel's edges are HSE06's at r²SCAN's lattice, with the valence edge raised as spin–orbit coupling raises r²SCAN's. The code is our DFT code, but for the channel's lattice and spin–orbit shift and the glass's ε∞, which are VASP's.", "check_against_measurements": {"summary": "This method failed its check, against internal photoemission from one group on 12 channels and photoemission from seven groups on silicon. Between channels, a change in the insulator's conduction edge over the channel's valence edge was 0.68 eV off (root mean square), where 0.5 was allowed and predicting no change gives 0.70. A change of insulator was 0.69 eV off for electrons, against 0.64, and 0.87 for holes, against 0.92. Without silica, both were about twice as far off as predicting no change. Against internal photoemission, the conduction edges of insulators other than silica lay 0.5 eV too low on silicon, on average, and 0.5 eV too high on germanium. Barriers for holes were 0.7 eV too high on average, and Al₂O₃'s and HfO₂'s on silicon 0.9 to 2.3 eV too high. Nine of the alloy channels weren't compared, SiGe among them. The channel's gap, which the barrier for electrons subtracts, is unchecked, as are the density, the permittivity and the bonds.", "properties": {}}, "caveats": ["The potential feels no long-range field, and it sets where the ions near the interface end up, and so the interface's dipole. Melting eight pairs again in r²SCAN moved their mean barriers by up to 0.7 eV, and the standard errors leave that out.", "A stack has a gap if r²SCAN gives it over 0.3 eV at its one k-point. The others are averaged in, and the mean is unsound if they are the majority.", "By our own rule, a cell is partly crystallised if its cations' strongest Bragg peak is over half a perfect crystal's. Glassy ones have 0.15 to 0.4 of it, and some lie between.", "The hybrid's gaps of these glasses can miss those of real films by about 2 eV either way. Silica's is 9.9 eV against a measured 8.9 (Afanas'ev and Stesmans, 2000)."], "against_photoemission": "This very pair wasn't compared. In the check's SiO₂ on Si, the insulator's conduction edge over the channel's valence edge is 0.11 eV below the median of 3 series of measurements (whose values span 0.2 eV), and the barrier for holes is 1.13 eV above the median of 5 series of measurements (whose values span 0.5 eV). This design may miss by another amount.", "this_stack": {"electron_barrier_ev": null, "hole_barrier_ev": null, "r2scan_gap_at_one_k_point_ev": 0.185}, "mean_of_all_stacks": {"electron_barrier_ev": null, "hole_barrier_ev": null, "percent_with_a_gap": 20.0}, "partly_crystallised": false, "strongest_bragg_peak_of_the_cations": 0.245, "mean_atom_of_the_channel_faces": {"bonds_to_insulator_anions": 2.188, "bonds_to_insulator_cations": 0.0, "bonds_along_the_face": 0.0, "share_with_under_four_bonds": 0.0}, "largest_force_left_ev_angstrom": 0.068, "quench_ps": 13.8, "structure_from_learned_potential": {"lattice_angstrom": [[10.88, 0.0, 0.0], [0.0, 10.88, 0.0], [0.0, 0.0, 31.668]], "sites_fractional": [["Si", 0.9744, 0.9842, 0.4204], ["Si", 0.284, 0.2786, 0.4308], ["Si", 0.9852, 0.478, 0.4225], ["Si", 0.2585, 0.7761, 0.4312], ["Si", 0.4853, 0.924, 0.457], ["Si", 0.7604, 0.3001, 0.4444], ["Si", 0.482, 0.4928, 0.4292], ["Si", 0.7779, 0.7725, 0.4259], ["Si", 0.1344, 0.3709, 0.3848], ["Si", 0.3798, 0.1279, 0.3883], ["Si", 0.1229, 0.8736, 0.3837], ["Si", 0.3701, 0.6321, 0.388], ["Si", 0.6267, 0.375, 0.3893], ["Si", 0.8662, 0.1345, 0.3839], ["Si", 0.6165, 0.8859, 0.3928], ["Si", 0.8756, 0.6246, 0.3834], ["Si", 0.0023, 0.2485, 0.3429], ["Si", 0.2529, 0.0047, 0.3446], ["Si", 0.0014, 0.748, 0.3416], ["Si", 0.2516, 0.5044, 0.3434], ["Si", 0.5025, 0.2494, 0.3451], ["Si", 0.7442, 0.0022, 0.3449], ["Si", 0.5012, 0.7548, 0.346], ["Si", 0.747, 0.4982, 0.3435], ["Si", 0.125, 0.125, 0.3006], ["Si", 0.375, 0.375, 0.3006], ["Si", 0.125, 0.625, 0.3006], ["Si", 0.375, 0.875, 0.3006], ["Si", 0.625, 0.125, 0.3006], ["Si", 0.875, 0.375, 0.3006], ["Si", 0.625, 0.625, 0.3006], ["Si", 0.875, 0.875, 0.3006], ["Si", 0.0, 0.0, 0.2577], ["Si", 0.25, 0.25, 0.2577], ["Si", 0.0, 0.5, 0.2577], ["Si", 0.25, 0.75, 0.2577], ["Si", 0.5, 0.0, 0.2577], ["Si", 0.75, 0.25, 0.2577], ["Si", 0.5, 0.5, 0.2577], ["Si", 0.75, 0.75, 0.2577], ["Si", 0.125, 0.375, 0.2147], ["Si", 0.375, 0.125, 0.2147], ["Si", 0.125, 0.875, 0.2147], ["Si", 0.375, 0.625, 0.2147], ["Si", 0.625, 0.375, 0.2147], ["Si", 0.875, 0.125, 0.2147], ["Si", 0.625, 0.875, 0.2147], ["Si", 0.875, 0.625, 0.2147], ["Si", 0.0, 0.25, 0.1718], ["Si", 0.25, 0.0, 0.1718], ["Si", 0.0, 0.75, 0.1718], ["Si", 0.25, 0.5, 0.1718], ["Si", 0.5, 0.25, 0.1718], ["Si", 0.75, 0.0, 0.1718], ["Si", 0.5, 0.75, 0.1718], ["Si", 0.75, 0.5, 0.1718], ["Si", 0.125, 0.125, 0.1288], ["Si", 0.375, 0.375, 0.1288], ["Si", 0.125, 0.625, 0.1288], ["Si", 0.375, 0.875, 0.1288], ["Si", 0.625, 0.125, 0.1288], ["Si", 0.875, 0.375, 0.1288], ["Si", 0.625, 0.625, 0.1288], ["Si", 0.875, 0.875, 0.1288], ["Si", 0.006, 0.9963, 0.0869], ["Si", 0.2469, 0.2495, 0.0846], ["Si", 0.9988, 0.5037, 0.084], ["Si", 0.2515, 0.7438, 0.0851], ["Si", 0.5004, 0.0032, 0.0868], ["Si", 0.7457, 0.2532, 0.0867], ["Si", 0.5031, 0.4987, 0.0841], ["Si", 0.7496, 0.7468, 0.0849], ["Si", 0.1203, 0.3749, 0.0406], ["Si", 0.3792, 0.1256, 0.0426], ["Si", 0.1289, 0.8708, 0.0428], ["Si", 0.3753, 0.6216, 0.0398], ["Si", 0.6361, 0.382, 0.0409], ["Si", 0.8757, 0.1236, 0.0489], ["Si", 0.6261, 0.8806, 0.0445], ["Si", 0.8683, 0.6212, 0.0386], ["Si", 0.9664, 0.2611, 0.0031], ["Si", 0.2762, 0.975, 0.0019], ["Si", 0.9775, 0.7771, 0.0001], ["Si", 0.2765, 0.4653, 0.9977], ["Si", 0.495, 0.2662, 0.0008], ["Si", 0.7752, 0.9884, 0.004], ["Si", 0.4839, 0.7765, 0.0026], ["Si", 0.7939, 0.4778, 0.9824], ["In", 0.6433, 0.5221, 0.7994], ["O", 0.0507, 0.0336, 0.4616], ["Si", 0.4979, 0.7384, 0.8504], ["O", 0.5621, 0.7311, 0.962], ["Si", 0.9882, 0.3378, 0.7032], ["O", 0.2114, 0.9634, 0.8366], ["O", 0.1447, 0.7228, 0.8441], ["O", 0.6998, 0.3766, 0.4857], ["O", 0.7089, 0.6946, 0.792], ["O", 0.3793, 0.0681, 0.6495], ["O", 0.8777, 0.5007, 0.5233], ["Si", 0.8735, 0.9331, 0.8165], ["O", 0.6973, 0.4291, 0.5712], ["Si", 0.7749, 0.3946, 0.5294], ["O", 0.8364, 0.8913, 0.7688], ["O", 0.0771, 0.6299, 0.541], ["O", 0.2746, 0.7597, 0.5594], ["O", 0.5923, 0.0529, 0.736], ["Si", 0.6052, 0.6823, 0.4931], ["O", 0.9614, 0.6096, 0.8779], ["O", 0.9242, 0.8139, 0.8406], ["Si", 0.7594, 0.7713, 0.7526], ["O", 0.1714, 0.633, 0.619], ["O", 0.0774, 0.0793, 0.8942], ["Si", 0.2538, 0.8164, 0.8347], ["O", 0.9827, 0.3593, 0.8201], ["In", 0.2738, 0.2102, 0.7], ["O", 0.2997, 0.8074, 0.7862], ["O", 0.0003, 0.483, 0.7198], ["O", 0.1189, 0.293, 0.6861], ["O", 0.3622, 0.7792, 0.8675], ["O", 0.9885, 0.6197, 0.7927], ["O", 0.5254, 0.8061, 0.4848], ["O", 0.5879, 0.193, 0.6335], ["O", 0.772, 0.2441, 0.8079], ["O", 0.5947, 0.9613, 0.6555], ["O", 0.4217, 0.66, 0.619], ["O", 0.9679, 0.7675, 0.6019], ["O", 0.4918, 0.2327, 0.5412], ["In", 0.524, 0.2161, 0.7571], ["O", 0.7369, 0.7054, 0.4696], ["O", 0.0983, 0.1285, 0.5344], ["O", 0.5879, 0.6756, 0.885], ["O", 0.7894, 0.7145, 0.9261], ["Si", 0.1656, 0.2551, 0.5218], ["O", 0.9418, 0.26, 0.7455], ["O", 0.9839, 0.034, 0.817], ["O", 0.6743, 0.5201, 0.9518], ["O", 0.8406, 0.2612, 0.5398], ["Si", 0.1274, 0.3436, 0.8307], ["O", 0.7572, 0.9878, 0.8417], ["O", 0.893, 0.0204, 0.5247], ["O", 0.215, 0.0062, 0.7021], ["Si", 0.5194, 0.0618, 0.6277], ["O", 0.5112, 0.3956, 0.7752], ["O", 0.4775, 0.6241, 0.8171], ["O", 0.5777, 0.0165, 0.8997], ["O", 0.0184, 0.7295, 0.9524], ["Si", 0.7987, 0.1331, 0.5171], ["O", 0.4918, 0.0192, 0.5798], ["O", 0.4233, 0.8979, 0.7069], ["O", 0.8797, 0.8883, 0.9911], ["O", 0.2268, 0.4832, 0.9493], ["Si", 0.2503, 0.3844, 0.9109], ["Si", 0.574, 0.9365, 0.7061], ["In", 0.3055, 0.9736, 0.7621], ["In", 0.789, 0.847, 0.5888], ["O", 0.2136, 0.7245, 0.4778], ["O", 0.4165, 0.4636, 0.5449], ["O", 0.6275, 0.6637, 0.5422], ["Si", 0.6522, 0.6569, 0.931], ["O", 0.0841, 0.3797, 0.5234], ["O", 0.9552, 0.5173, 0.6087], ["Si", 0.5206, 0.3209, 0.6496], ["O", 0.3761, 0.4093, 0.8864], ["O", 0.2641, 0.27, 0.5585], ["O", 0.8408, 0.3343, 0.988], ["O", 0.3895, 0.3683, 0.99], ["O", 0.2221, 0.2376, 0.4751], ["O", 0.6557, 0.8197, 0.7196], ["O", 0.3457, 0.8959, 0.4414], ["O", 0.3792, 0.8745, 0.9863], ["Si", 0.6116, 0.9989, 0.8502], ["Si", 0.0212, 0.5089, 0.5129], ["O", 0.612, 0.4391, 0.6474], ["O", 0.5363, 0.5697, 0.4688], ["Si", 0.9226, 0.6438, 0.9257], ["In", 0.3893, 0.4498, 0.8245], ["Si", 0.6713, 0.255, 0.847], ["O", 0.5477, 0.8742, 0.8324], ["O", 0.3831, 0.3861, 0.4435], ["Si", 0.881, 0.3218, 0.7865], ["O", 0.1348, 0.3942, 0.8786], ["O", 0.8939, 0.3686, 0.4394], ["Si", 0.5293, 0.0909, 0.5361], ["O", 0.6759, 0.0792, 0.5372], ["O", 0.0273, 0.1913, 0.963], ["Si", 0.1404, 0.1374, 0.9362], ["O", 0.3418, 0.1544, 0.7591], ["O", 0.9093, 0.5165, 0.9508], ["O", 0.8185, 0.4576, 0.7711], ["O", 0.1593, 0.1962, 0.8276], ["Si", 0.0316, 0.6387, 0.6009], ["O", 0.8802, 0.8771, 0.4382], ["O", 0.5751, 0.1398, 0.8293], ["O", 0.2773, 0.844, 0.6385], ["Si", 0.2915, 0.7192, 0.6094], ["Si", 0.1671, 0.7535, 0.5249], ["Si", 0.1048, 0.0683, 0.8447], ["O", 0.4792, 0.0366, 0.4916], ["Si", 0.9195, 0.564, 0.7519], ["Si", 0.0369, 0.0119, 0.5117], ["O", 0.877, 0.32, 0.6707], ["Si", 0.3975, 0.3299, 0.5633], ["O", 0.6267, 0.3944, 0.8485], ["O", 0.711, 0.2106, 0.894], ["O", 0.2428, 0.2421, 0.9282], ["Si", 0.0025, 0.6892, 0.8377], ["O", 0.4536, 0.2904, 0.6947], ["O", 0.5426, 0.2019, 0.9565], ["In", 0.5361, 0.5534, 0.584], ["O", 0.0435, 0.5458, 0.4644], ["O", 0.7348, 0.0575, 0.9605], ["O", 0.8482, 0.6728, 0.727], ["O", 0.0883, 0.8788, 0.5251], ["In", 0.7998, 0.4251, 0.6273], ["O", 0.413, 0.341, 0.6149], ["O", 0.2092, 0.0256, 0.9596], ["O", 0.2198, 0.4152, 0.8], ["Si", 0.3178, 0.9444, 0.6717], ["O", 0.7774, 0.1635, 0.4672], ["Si", 0.6407, 0.1241, 0.9291]]}, "structure_after_r2scan": {"lattice_angstrom": [[10.88, 0.0, 0.0], [0.0, 10.88, 0.0], [0.0, 0.0, 31.668]], "sites_fractional": [["Si", 0.9738, 0.9874, 0.4215], ["Si", 0.2823, 0.2833, 0.433], ["Si", 0.9857, 0.4766, 0.4236], ["Si", 0.2586, 0.7771, 0.4315], ["Si", 0.4907, 0.9226, 0.4537], ["Si", 0.7663, 0.2879, 0.4421], ["Si", 0.4822, 0.4946, 0.429], ["Si", 0.7819, 0.7737, 0.425], ["Si", 0.1341, 0.3706, 0.3847], ["Si", 0.3717, 0.1344, 0.3871], ["Si", 0.1209, 0.8753, 0.385], ["Si", 0.369, 0.6332, 0.3886], ["Si", 0.6269, 0.3773, 0.3911], ["Si", 0.8635, 0.1407, 0.3869], ["Si", 0.6193, 0.8853, 0.3907], ["Si", 0.8778, 0.6236, 0.3832], ["Si", 0.0009, 0.2467, 0.3435], ["Si", 0.2515, 0.0026, 0.3448], ["Si", 0.0025, 0.7489, 0.3419], ["Si", 0.2524, 0.5043, 0.3437], ["Si", 0.5049, 0.2515, 0.3458], ["Si", 0.7484, 0.0056, 0.3451], ["Si", 0.5005, 0.7537, 0.3458], ["Si", 0.7466, 0.4973, 0.3439], ["Si", 0.125, 0.125, 0.3006], ["Si", 0.375, 0.375, 0.3006], ["Si", 0.125, 0.625, 0.3006], ["Si", 0.375, 0.875, 0.3006], ["Si", 0.625, 0.125, 0.3006], ["Si", 0.875, 0.375, 0.3006], ["Si", 0.625, 0.625, 0.3006], ["Si", 0.875, 0.875, 0.3006], ["Si", 0.0, 0.0, 0.2577], ["Si", 0.25, 0.25, 0.2577], ["Si", 0.0, 0.5, 0.2577], ["Si", 0.25, 0.75, 0.2577], ["Si", 0.5, 0.0, 0.2577], ["Si", 0.75, 0.25, 0.2577], ["Si", 0.5, 0.5, 0.2577], ["Si", 0.75, 0.75, 0.2577], ["Si", 0.125, 0.375, 0.2147], ["Si", 0.375, 0.125, 0.2147], ["Si", 0.125, 0.875, 0.2147], ["Si", 0.375, 0.625, 0.2147], ["Si", 0.625, 0.375, 0.2147], ["Si", 0.875, 0.125, 0.2147], ["Si", 0.625, 0.875, 0.2147], ["Si", 0.875, 0.625, 0.2147], ["Si", 0.0, 0.25, 0.1718], ["Si", 0.25, 0.0, 0.1718], ["Si", 0.0, 0.75, 0.1718], ["Si", 0.25, 0.5, 0.1718], ["Si", 0.5, 0.25, 0.1718], ["Si", 0.75, 0.0, 0.1718], ["Si", 0.5, 0.75, 0.1718], ["Si", 0.75, 0.5, 0.1718], ["Si", 0.125, 0.125, 0.1288], ["Si", 0.375, 0.375, 0.1288], ["Si", 0.125, 0.625, 0.1288], ["Si", 0.375, 0.875, 0.1288], ["Si", 0.625, 0.125, 0.1288], ["Si", 0.875, 0.375, 0.1288], ["Si", 0.625, 0.625, 0.1288], ["Si", 0.875, 0.875, 0.1288], ["Si", 0.0065, 0.9948, 0.0874], ["Si", 0.2465, 0.2493, 0.0851], ["Si", 0.9988, 0.5036, 0.0842], ["Si", 0.2526, 0.7426, 0.0853], ["Si", 0.5008, 0.0024, 0.0871], ["Si", 0.7458, 0.2527, 0.0868], ["Si", 0.5034, 0.4972, 0.084], ["Si", 0.7505, 0.7465, 0.0853], ["Si", 0.1196, 0.3736, 0.0408], ["Si", 0.3767, 0.1238, 0.0434], ["Si", 0.1281, 0.8683, 0.0433], ["Si", 0.3758, 0.6199, 0.0394], ["Si", 0.6364, 0.3807, 0.0398], ["Si", 0.8761, 0.1218, 0.0496], ["Si", 0.6268, 0.8798, 0.0448], ["Si", 0.8685, 0.6214, 0.0391], ["Si", 0.9663, 0.2585, 0.0038], ["Si", 0.2754, 0.9726, 0.0037], ["Si", 0.9767, 0.7752, 0.0009], ["Si", 0.2753, 0.463, 0.9981], ["Si", 0.4916, 0.263, 0.0025], ["Si", 0.7763, 0.9871, 0.0047], ["Si", 0.4845, 0.776, 0.0033], ["Si", 0.785, 0.4742, 0.9872], ["In", 0.6415, 0.5188, 0.7956], ["O", 0.0457, 0.0376, 0.4639], ["Si", 0.4993, 0.7301, 0.8513], ["O", 0.5611, 0.7355, 0.9615], ["Si", 0.9888, 0.3279, 0.7031], ["O", 0.2146, 0.9538, 0.8375], ["O", 0.1436, 0.7159, 0.8464], ["O", 0.7003, 0.3675, 0.4849], ["O", 0.7031, 0.6925, 0.7886], ["O", 0.3717, 0.0468, 0.647], ["O", 0.875, 0.4964, 0.5241], ["Si", 0.8745, 0.9244, 0.8177], ["O", 0.6884, 0.4313, 0.5708], ["Si", 0.7686, 0.3922, 0.5289], ["O", 0.8376, 0.8882, 0.7695], ["O", 0.0741, 0.6276, 0.5417], ["O", 0.2685, 0.7565, 0.5618], ["O", 0.6038, 0.0541, 0.7284], ["Si", 0.6091, 0.6848, 0.4909], ["O", 0.9599, 0.6009, 0.8799], ["O", 0.9209, 0.8023, 0.8409], ["Si", 0.764, 0.7692, 0.751], ["O", 0.1718, 0.6153, 0.6189], ["O", 0.08, 0.073, 0.8949], ["Si", 0.2543, 0.8059, 0.8362], ["O", 0.9988, 0.3544, 0.8141], ["In", 0.2748, 0.1899, 0.7012], ["O", 0.3004, 0.7958, 0.7875], ["O", 0.9968, 0.4731, 0.7203], ["O", 0.1258, 0.2844, 0.694], ["O", 0.3632, 0.7687, 0.8685], ["O", 0.9924, 0.612, 0.794], ["O", 0.5286, 0.8077, 0.4834], ["O", 0.575, 0.1745, 0.6281], ["O", 0.7808, 0.2442, 0.8127], ["O", 0.587, 0.9452, 0.6501], ["O", 0.4218, 0.6474, 0.6166], ["O", 0.9822, 0.7689, 0.6034], ["O", 0.488, 0.2279, 0.5386], ["In", 0.5323, 0.2152, 0.75], ["O", 0.7415, 0.7051, 0.4685], ["O", 0.104, 0.1259, 0.5368], ["O", 0.5896, 0.6699, 0.8857], ["O", 0.7887, 0.7119, 0.9264], ["Si", 0.1681, 0.255, 0.5252], ["O", 0.9231, 0.2534, 0.7432], ["O", 0.9865, 0.0229, 0.8186], ["O", 0.6695, 0.5202, 0.9539], ["O", 0.8329, 0.2609, 0.5443], ["Si", 0.1395, 0.3332, 0.8291], ["O", 0.7589, 0.9789, 0.8433], ["O", 0.8951, 0.0223, 0.5299], ["O", 0.2211, 0.9919, 0.7054], ["Si", 0.5078, 0.0439, 0.6228], ["O", 0.5173, 0.3909, 0.7698], ["O", 0.4805, 0.6152, 0.818], ["O", 0.5774, 0.0134, 0.9004], ["O", 0.0169, 0.7252, 0.9533], ["Si", 0.7973, 0.1317, 0.5206], ["O", 0.4779, 0.0087, 0.5743], ["O", 0.4316, 0.8899, 0.7077], ["O", 0.8803, 0.8875, 0.9908], ["O", 0.2226, 0.4786, 0.9495], ["Si", 0.2496, 0.3797, 0.9118], ["Si", 0.5805, 0.9316, 0.7018], ["In", 0.3192, 0.9626, 0.7652], ["In", 0.7986, 0.8365, 0.5894], ["O", 0.216, 0.7267, 0.479], ["O", 0.4055, 0.4597, 0.5379], ["O", 0.6312, 0.6688, 0.5403], ["Si", 0.6518, 0.6552, 0.9326], ["O", 0.0829, 0.3773, 0.527], ["O", 0.945, 0.522, 0.6085], ["Si", 0.5282, 0.3066, 0.6475], ["O", 0.3785, 0.4038, 0.8889], ["O", 0.2654, 0.27, 0.5631], ["O", 0.8418, 0.3304, 0.989], ["O", 0.3882, 0.366, 0.9898], ["O", 0.2276, 0.2416, 0.4787], ["O", 0.6677, 0.8195, 0.7157], ["O", 0.3483, 0.896, 0.4408], ["O", 0.3799, 0.8746, 0.9874], ["Si", 0.613, 0.992, 0.8514], ["Si", 0.0187, 0.5043, 0.514], ["O", 0.6383, 0.398, 0.6582], ["O", 0.5383, 0.5702, 0.469], ["Si", 0.9197, 0.6373, 0.928], ["In", 0.4061, 0.4321, 0.827], ["Si", 0.668, 0.2483, 0.8474], ["O", 0.5462, 0.8686, 0.8332], ["O", 0.3828, 0.3893, 0.4443], ["Si", 0.8832, 0.3176, 0.7866], ["O", 0.1394, 0.3866, 0.8767], ["O", 0.8962, 0.3689, 0.4418], ["Si", 0.5281, 0.0867, 0.5333], ["O", 0.6739, 0.0753, 0.54], ["O", 0.025, 0.1877, 0.9631], ["Si", 0.1394, 0.1328, 0.9375], ["O", 0.3565, 0.1412, 0.7592], ["O", 0.9013, 0.5127, 0.9535], ["O", 0.8201, 0.4553, 0.7733], ["O", 0.1632, 0.1842, 0.827], ["Si", 0.033, 0.6345, 0.6009], ["O", 0.8801, 0.8794, 0.4394], ["O", 0.5802, 0.1301, 0.8285], ["O", 0.2757, 0.8201, 0.6437], ["Si", 0.2893, 0.7053, 0.6103], ["Si", 0.1647, 0.7523, 0.5257], ["Si", 0.1079, 0.059, 0.8458], ["O", 0.4888, 0.0389, 0.4869], ["Si", 0.923, 0.5584, 0.7529], ["Si", 0.0364, 0.0127, 0.5137], ["O", 0.9017, 0.3066, 0.6636], ["Si", 0.4002, 0.33, 0.5605], ["O", 0.611, 0.3844, 0.8447], ["O", 0.7036, 0.2111, 0.8951], ["O", 0.2405, 0.2378, 0.9287], ["Si", 0.0022, 0.6793, 0.8398], ["O", 0.4459, 0.2737, 0.6894], ["O", 0.5387, 0.1969, 0.9581], ["In", 0.5265, 0.5545, 0.5747], ["O", 0.0457, 0.5419, 0.4659], ["O", 0.7346, 0.0559, 0.961], ["O", 0.8564, 0.6697, 0.7278], ["O", 0.0864, 0.8777, 0.5261], ["In", 0.8023, 0.4108, 0.6253], ["O", 0.4421, 0.3612, 0.6097], ["O", 0.2081, 0.022, 0.961], ["O", 0.2401, 0.3979, 0.7999], ["Si", 0.3191, 0.9274, 0.6737], ["O", 0.7815, 0.1578, 0.4708], ["Si", 0.6375, 0.1218, 0.9306]]}, "definitions": "The barrier for holes is the channel's valence edge less the insulator's, and that for electrons is the insulator's conduction edge less the channel's. By our own rule, the glass's valence edge passes over one filled level for every 20 anions, which in oxides usually puts it 0.2 to 0.7 eV under the highest, and with nitrogen can put it further. Its conduction edge passes over up to as many empty levels that are spread over fewer than ten atoms.", "notes_on_the_results": {"why_null": "Most of this design's stacks have no gap, so charge can cross their interfaces and pin the line-up. The mean barriers are left null, as are those of each stack with no gap."}, "run_times": ["r²SCAN and HSE06 on the channel's crystal in our DFT code (8 atoms): 26 s on 16 vCPUs (Intel Xeon).", "melt, quench and vibrations of the glass with PET-MAD, 6 runs (116 atoms): 4,463 to 4,695 s each on 4 vCPUs (AMD EPYC).", "r²SCAN relaxation of the glass in our DFT code, 6 runs (116 atoms): 132 to 743 s each on 16 vCPUs (AMD EPYC, Intel Xeon).", "levels of the glass in our DFT code, once with HSE06 and twice with dielectric-dependent PBE0, 6 runs (116 atoms): 223 to 407 s each on 16 vCPUs (AMD EPYC).", "melt and quench of the insulator on the channel with PET-MAD, 10 runs (220 atoms): 550 to 1,349 s each on 16 vCPUs (AMD EPYC, Intel Xeon).", "r²SCAN relaxation of the stack in our DFT code, 10 runs (220 atoms): 84 to 249 s each on 16 vCPUs (AMD EPYC, Intel Xeon)."]}